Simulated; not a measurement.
{"formula": "GeRuSe", "space_group": "Pmn2_1", "property": "Seebeck coefficient against doping and temperature", "of": {"carriers": "electrons"}, "method": {"name": "Boltzmann equation at a constant relaxation time, on HSE06's bands with spin–orbit coupling, as our own script fitted them to its levels and r²SCAN's", "program": "The DFT code and BoltzTraP2 26.3.1", "known_error": "In our tests on 16 doped crystals with gaps under 1 eV in r²SCAN, it missed 66 measured coefficients by 20 μV/K in the median, and nine in ten by under 70."}, "notes": ["BoltzTraP2 interpolated the bands from 620 k-points that symmetry leaves distinct, and misses further points near the edges by about 1 meV.", "Each mass is that of one parabolic band with as many electrons and the same conductivity or Seebeck coefficient. Those are of the electrons alone, and count the undoped crystal's own among them.", "The values without an axis are for grains of all orientations side by side.", "While one sign of carrier conducts, the coefficient depends on how the relaxation time changes with energy, and not on its length. The second set of values has scattering in proportion to the density of states, which in doped crystals missed measurements by more, nearly always falling short, and sometimes had the wrong sign.", "Doping only moves the Fermi level in the static crystal's bands, which is crude at 10²¹ per cm³. Phonon drag and polarons are left out, and whether the crystal can be so doped or so heated isn't calculated."], "caution": "Some of these results are doubtful; see the notes after them.", "values": {"net_doping_per_cm3": [1e+18, 1e+19, 1e+20, 1e+21], "seebeck_coefficient_microvolt_per_K": {"300 K": [-487, -294, -137, -43], "600 K": [-606, -409, -224, -83], "900 K": [-593, -473, -282, -122]}, "seebeck_coefficient_with_scattering_by_density_of_states_microvolt_per_K": {"300 K": [-410, -219, -71, -20], "600 K": [-519, -324, -148, -40], "900 K": [-564, -390, -203, -61]}, "seebeck_coefficient_by_axis_microvolt_per_K": {"a": {"300 K": [-490, -296, -139, -44], "600 K": [-608, -412, -227, -88], "900 K": [-632, -478, -287, -128]}, "b": {"300 K": [-482, -290, -134, -41], "600 K": [-601, -404, -220, -82], "900 K": [-615, -469, -278, -119]}, "c": {"300 K": [-497, -304, -145, -42], "600 K": [-614, -417, -230, -74], "900 K": [-398, -469, -279, -105]}}, "conductivity_over_relaxation_time_1e18_per_ohm_m_s": {"300 K": [0.041, 0.41, 3.9, 33], "600 K": [0.038, 0.37, 3.7, 32], "900 K": [0.039, 0.35, 3.4, 30]}, "conductivity_over_relaxation_time_by_axis_1e18_per_ohm_m_s": {"a": {"300 K": [0.052, 0.52, 5.0, 44], "600 K": [0.049, 0.49, 4.8, 43], "900 K": [0.05, 0.46, 4.5, 42]}, "b": {"300 K": [0.057, 0.57, 5.3, 42], "600 K": [0.051, 0.51, 4.9, 41], "900 K": [0.051, 0.46, 4.5, 39]}, "c": {"300 K": [0.013, 0.13, 1.3, 12], "600 K": [0.013, 0.13, 1.3, 12], "900 K": [0.015, 0.12, 1.2, 10]}}, "undoped_seebeck_coefficient_microvolt_per_K": {"600 K": -13, "900 K": -42}, "undoped_seebeck_coefficient_with_scattering_by_density_of_states_microvolt_per_K": {"600 K": -511, "900 K": -452}, "undoped_seebeck_coefficient_by_axis_microvolt_per_K": {"a": {"600 K": -399, "900 K": -296}, "b": {"600 K": -222, "900 K": -221}, "c": {"600 K": 726, "900 K": 521}}, "undoped_conductivity_over_relaxation_time_1e18_per_ohm_m_s": {"600 K": 0.0002, "900 K": 0.016}, "undoped_conductivity_over_relaxation_time_by_axis_1e18_per_ohm_m_s": {"a": {"600 K": 0.0002, "900 K": 0.017}, "b": {"600 K": 0.00023, "900 K": 0.018}, "c": {"600 K": 0.00017, "900 K": 0.013}}, "undoped_carriers_of_each_sign_per_cm3": {"600 K": 2900000000000000.0, "900 K": 2.6e+17}, "fermi_level_above_the_conduction_band_bottom_eV": {"300 K": [-0.08, -0.01, 0.07, 0.28], "600 K": [-0.22, -0.1, 0.04, 0.27], "900 K": [-0.39, -0.21, -0.02, 0.24]}, "conductivity_mass_in_electron_masses": {"300 K": [0.69, 0.7, 0.73, 0.86], "600 K": [0.75, 0.75, 0.77, 0.89], "900 K": [0.81, 0.81, 0.82, 0.93]}, "seebeck_mass_in_electron_masses": {"300 K": [0.95, 0.97, 1.2, 1.4], "600 K": [1.2, 1.2, 1.3, 1.5], "900 K": [1.3, 1.3, 1.4, 1.5]}, "highest_power_factor_over_relaxation_time_1e10_W_per_m_K2_s": {"300 K": 8.0, "600 K": 24, "900 K": 45}, "doping_at_that_power_factor_per_cm3": {"300 K": 2e+20, "600 K": 5e+20, "900 K": 1e+21}, "seebeck_coefficient_at_that_power_factor_microvolt_per_K": {"300 K": -96, "600 K": -123, "900 K": -122}, "with_a_coefficient_of_at_least_100_microvolt_per_K": {"highest_power_factor_over_relaxation_time_1e10_W_per_m_K2_s": {"300 K": 8.0}, "doping_at_that_power_factor_per_cm3": {"300 K": 2e+20}, "seebeck_coefficient_at_that_power_factor_microvolt_per_K": {"300 K": -101}}, "gap_of_these_bands_eV": 1.1}, "structure": {"cell": {"a": 3.025, "b": 5.504, "c": 6.245}, "sites": [["Ge", "2a", 0, 0.0681, 0], ["Ru", "2a", 0, 0.2595, 0.348], ["Se", "2a", 0, 0.4218, 0.728]], "relaxed_in": "r²SCAN", "starting_structure": "a calculated one from the Alexandria database"}, "ground_state": {"method": "r²SCAN", "program": "dft", "energy_above_hull_meV_per_atom": 34, "magnetic_order": "none"}, "notes_on_the_results": {"notes": ["The bands are r²SCAN's, corrected by a fit to HSE06's own levels at 82 k-points. Near the edges the fit misses a point that is left out of it by about 12 meV, on average.", "The bands have a gap of 1.10 eV, against a gap of 0.66 eV in r²SCAN with spin–orbit coupling.", "Within 0.3 eV of their bottom, the conduction bands have minima at a point near k = (0.22, 0, 0) (2 valleys, in one spin–orbit branch) and at a point near k = (0.21, 0, 0) (2 valleys, in one spin–orbit branch, 0.07 eV higher). Here k is in the reciprocal axes of the conventional cell. Valleys with a barrier of under 15 meV between them count as one. Where the coupling parts the spins, a valley that is named for a point may lie beside it.", "The undoped crystal's own electrons and holes change the coefficient by 10 μV/K or more up to 10¹⁸ per cm³ at 900 K, and the second set's often at heavier doping and lower temperature too. Those values hang on the gap, and on giving electrons and holes the same relaxation time.", "The undoped values hang on the gap, and the coefficient above all on the assumption that electrons and holes have the same relaxation time. At 600 K they hold only for a perfect crystal, since a real one's defects can outnumber so few carriers. At 600 K the coefficient can be tens of μV/K off, since the sums count no state over 18 kT from the Fermi level. At 300 K the gap is too wide for the sums to give them.", "The highest power factor is sought among the dopings of 10¹⁷ to 10²¹ per cm³ that give the coefficient the carriers' own sign, and leave the Fermi level within 0.5 eV of the gap. At 900 K it is still rising at one of those limits. At 300 K its coefficient is under 100 μV/K in size, so the carriers' own conduction of heat would leave a poor thermoelectric.", "The remaining notes are on the crystal's structure and ground state.", "At its size, the gap in r²SCAN is typically 20 to 40% too narrow, by our tests, and can be under half the real one."]}, "run_times": {"this_property": ["r²SCAN+SOC single point with band energies, 7 runs (6 atoms, 168 k-points): from 18 s (bands at 62 k-points) to 28 s (bands at 75 k-points) on 16 vCPUs (Intel Xeon), summing to 2.8 min.", "r²SCAN+SOC single point with band energies (6 atoms, 168 k-points, bands at 14 k-points): 33 s on 4 vCPUs (Intel Xeon).", "Gaussian-process model of a hybrid's correction to the bands, 4 runs: 2 to 6 s each on 4 vCPUs (Intel Xeon), summing to 16 s.", "HSE06+SOC single point with band energies, 3 runs (6 atoms, 32 k-points, light settings): from 94 s to 1.9 min (both of those: bands at 20 k-points) on 16 vCPUs (Intel Xeon), summing to 5.3 min.", "BoltzTraP2, band interpolation and Boltzmann transport (6 atoms, 14 bands, 620 irreducible k-points): 37 s on 4 vCPUs (Intel Xeon).", "BoltzTraP2, band interpolation and search for valleys (6 atoms, 14 bands, 620 irreducible k-points): 30 s on 4 vCPUs (Intel Xeon).", "Together these used 2.3 vCPU-hours."]}}